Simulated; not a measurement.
{"formula": "Li4Am(BO3)2", "space_group": "P4_2/mnm", "property": "refractive index and optical absorption", "method": {"name": "r²SCAN by independent particles, moved to HSE06's gap, without excitons, local fields, phonons or spin–orbit coupling", "program": "dft", "known_error": "In our test on PbTe, whose gap spin–orbit coupling nearly closes, this method falsely made it a solar cell of 28% efficiency."}, "notes": ["Spin–orbit coupling, which is left out, splits a partly filled f shell, and may change the gap and this spectrum markedly.", "The onsets share the error of HSE06's gap. We have no test on such magnets, and in our tests on four magnetic dioxides of actinides HSE06 missed the measured gap by 0.3 eV on average.", "Coordinates of k are in the reciprocal axes of the conventional cell.", "The remaining notes are on the crystal's structure and ground state.", "Nearly all the compounds of Am from which the hull is built are copies of like elements' compounds, so a missing competing phase is likelier than usual.", "A partly filled 5f shell has several states in r²SCAN, and a calculation can end in one that is up to 0.1 eV per atom above the lowest, with another gap and another ranking of the magnetic orders. In our tests against measurement, r²SCAN bound trivalent americium too weakly, by about 0.8 eV for each Am atom, and tetravalent by 0.4. So it can make americium divalent where it really isn't.", "The ground state's moments on americium are the spins alone, without the orbital moments that spin–orbit coupling brings. In trivalent americium, the usual kind, the orbital moment cancels the spin, so americium may really have no moment.", "r²SCAN puts the filled 5f levels of americium too high and the empty ones too low, so the real gap may be much wider than r²SCAN's, as it was by 1.5 to 2 eV in our tests of three dioxides.", "With spin–orbit coupling a gap in r²SCAN is usually too narrow, so it needn't be nearer the real one than the gap without.", "r²SCAN can choose the wrong magnetic order, or give one to a crystal that really has none."], "caution": "Some of these results are doubtful; see the notes after them.", "values": {"refractive_index_at_long_wavelengths": 2.87, "electronic_permittivity": 10.4, "refractive_index_at_589_nm": 1.37, "refractive_index_at_589_nm_by_polarisation": {"across c": 1.81, "along c": 0.49}, "birefringence_at_long_wavelengths": 3.085, "birefringence_at_589_nm": 1.32, "abbe_number": null, "onset_of_direct_absorption_at_1_per_μm_eV": 0.53, "onset_above_band_gap_eV": 0.0, "onset_of_direct_absorption_at_10_per_μm_eV": 0.55, "direct_absorption_at_589_nm_per_μm": 8.6, "efficiency_of_an_ideal_solar_cell_0.5_μm_thick_by_direct_absorption_percent": 16.4}, "structure": {"cell": {"a": 9.026, "c": 3.384}, "sites": [["Li", "8i", 0.1925, 0.4974, 0], ["Am", "2a", 0, 0, 0], ["B", "4f", 0.2481, 0.2481, 0], ["O", "4f", 0.3564, 0.3564, 0], ["O", "8i", 0.1014, 0.2911, 0]], "relaxed_in": "r²SCAN", "starting_structure": "a guess, made by putting other elements into another crystal's structure, with its cell estimated from like compounds, by learned potentials and a fit to DFT's volumes"}, "ground_state": {"method": "r²SCAN", "program": "dft", "energy_above_hull_meV_per_atom": 30, "magnetic_order": "ferromagnetic", "kind_of_order_is_decided_in_this_method": false}, "notes_on_the_results": {"notes": ["Spin–orbit coupling takes much of r²SCAN's gap, so this spectrum, which lacks it, may be far from the real one.", "Every transition is moved up by 0.25 eV, which makes the least direct gap 0.53 eV, as in HSE06. That is also its band gap.", "The transition across r²SCAN's least direct gap, at a point near k = (0.3, 0.3, 0), is weak: its Kane energy 2|p|²/m is 0.39 eV, as a mean over polarisations (0.00 across c and 1.2 along c). Several states lie at each end, and the Kane energy is summed over those at one end. No transition at that point up to 3.0 eV higher has a mean Kane energy of 1 eV. But absorption is strong just above that gap, so the transition across the least direct gap doesn't describe the edge.", "Some polarisation reaches 1 per μm at 0.53 eV, and at 1.24 eV all of them do, a spread of 0.71 eV. By axis, it is first reached at 1.24 eV across c and 0.53 eV along c.", "Up to 8 eV, the mean ε₂, smoothed by 0.1 eV, has peaks of 19 at 0.6 eV, 2.6 at 1.5 eV, 0.57 at 3.9 eV and 0.75 at 4.9 eV.", "Light of 589 nm lies above the direct gap, so the index there is the real part of a complex one, which we haven't tested and which can change fast with the wavelength. The mean index rises by 0.0843 from 656 to 486 nm, for an Abbe number of 4.4, which doesn't count, since the crystal absorbs at or near those wavelengths.", "The mean indices, the absorption, its onsets and the efficiency are from n and k averaged over the three principal polarisations, whose permittivities are the eigenvalues of the complex tensor. The electronic permittivity is the mean of those eigenvalues in the static limit, and so needn't be the mean index squared. At 589 nm the three polarisations have indices of 0.49, 1.81 and 1.81, and coefficients 4πk/λ of 21, 2.6 and 2.6 per μm. Where the polarisations differ much, a real film or powder can be far from their mean, depending on its grains' size and orientation. Strong transitions at lower photon energies push at least one polarisation's ε₁ near or below zero there. Local fields and those transitions' lifetimes would move and weaken that resonance, so the values at this wavelength are only rough.", "Sunlight (AM1.5G) offers 65.6 mA/cm² above the band gap of 0.53 eV, of which a film 500 nm thick on a mirror, with no reflection at its front, absorbs 65.4. With only the radiative loss of a perfect absorber with that gap, a film's efficiency would be 16.4%.", "In a magnet one shift for all transitions is crude, and those within an ion's own shell, which colour many such crystals, are missing. Local fields, which are strong in a molecule or a molecular ion, would lower the index most along its bonds, and can halve the birefringence. With Am, spin–orbit coupling could lower the edge by anything from almost nothing to about 1.2 eV, and no value from this spectrum is corrected for that. If p, d or f levels of Am form a band edge, spin–orbit coupling mixes them, which can brighten a weak or forbidden transition, though not one that parity forbids, and can shrink the spread between polarisations. r²SCAN misplaces the f levels of Am, so the transitions from or to them are unreliable.", "Where absorption is strong near so narrow a direct gap, a small error in that gap changes the index greatly, even at long wavelengths. So the index, the permittivity and any birefringence may be far off.", "The remaining notes are on the crystal's structure and ground state.", "The crystal's relaxation began in space group Pnnm with 26 atoms in the primitive cell, and ended within 0.03 Å of the higher symmetry of space group P4_2/mnm.", "The magnetic order is undecided, since the lowest states are too close to rank with confidence."]}, "run_times": {"this_property": ["HSE06 single point with band energies, 2 runs (26 atoms, 32 k-points, bands at 4 k-points, spin-polarised): 3.0 to 5.4 min each on 16 vCPUs (Intel Xeon).", "PBEsol+U single point (26 atoms, 12 k-points, spin-polarised): 21 s on 4 vCPUs (Intel Xeon).", "HSE06 single point (26 atoms, 32 k-points, spin-polarised): 1.9 min on 16 vCPUs (Intel Xeon).", "r²SCAN single point with independent-particle optics, 2 runs (26 atoms, 128 k-points, spin-polarised): 58 s (1 k-point for the optics, 54 empty bands) and 45 min (90 empty bands, k·p interpolation between the k-points) on 16 vCPUs (Intel Xeon).", "Together these used 15 vCPU-hours."]}}